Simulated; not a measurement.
{"title": "The residual resistivity of Ni3Al (L12) with vacancies on sites of Al, 12.0 for each 100 of all its sites, which is 48% of its Al sites", "composition, at.%": {"Al": 14.8, "Ni": 85.2}, "the perfect crystal": "Ni3Al (L12), Pm-3m (221)", "series": ["The residual resistivity of Ni3Al (L12) with vacancies on sites of Al", "The residual resistivity of Ni3Al (L12) with defects, about 12 for each 100 of all the crystal's sites", "The residual resistivity of aluminides with vacancies on sites of Al, about 12 for each 100 of all the crystal's sites"], "method": "The Kubo–Greenwood formula, summed by our own script on the levels and velocities of plane-wave PAW DFT in VASP 6.6.1, in PBEsol, r²SCAN and LDA, all on structures that PBEsol relaxed at 400 eV on 2×2×2 k-points. Each method has one self-consistent run on each cell, on 8 other inequivalent k-points, at 400 eV, with a Gaussian smearing of 0.1 eV and the PBE PAW datasets Al and Ni. The moments are collinear and began parallel, but were free to turn over, and no other magnetic order was tried. Each spin's resistivity is fitted alone, and the two are combined in parallel, as if no spin flipped. PBEsol comes first, since r²SCAN tends to overestimate metals' moments. Since weak moments are easily lost, each run's charge first settled without spin, and moments of 0.4 μB on each Ni then had 20 steps of plain mixing, before Pulay's. The atoms' relaxation lacked that care, and may have had smaller moments or none. A periodic cell conducts perfectly by itself, so each one's conductivity, as a mean over directions, was summed with an added scattering rate η of 0.1 to 0.5 eV (a Lorentzian's half width), and fitted to 1/(ρ + aη) + cη. The result is the cells' mean ρ, and the extrapolation is our own. The atoms are at rest, so it leaves out phonons, as well as grain boundaries, surfaces, spin–orbit coupling and localisation beyond the cell.", "structures found by": "Three supercells of different shapes each had 52 Al and 156 Ni sites. In each, 25 random Al atoms were taken out. Each cell was shaken and relaxed on the learned potential PET-MAD, and PBEsol then relaxed its atoms and its cell. The disorder is frozen in, and wasn't annealed. We didn't calculate whether the crystal would hold so much, or would hold it in this form, so a real film may instead have other defects, clusters or a second phase.", "our tests": "We compared about 680 of our results with about 3 defects for each 100 sites, in PBEsol, with the dilute limit by another method and program, which they needn't match exactly. In hosts with ample carriers, about 530 defects with no spin gave a median of 0.99 times that limit, with four fifths between 0.78 and 1.22 times, and all between 0.3 and 2.5. Another 70 weak scatterers, whose limit is under 5 µΩ·cm, gave 0.8 to 2.3 times, and 34 that were run with spin 0.2 to 1.9. In semimetals and other hosts with few carriers, 46 gave 0.1 to 3.3 times. That leaves out the cases that we call unresolved and ten whose guests lay in another place, and no larger amount was compared. The functionals share these errors, so their spread is no bound on them.", "lab check": "This method narrowly passed its lab check on crystals. r²SCAN (or PBEsol, for three with moments) was off by a factor of 1.32 on average, where our limit for passing is 1.35, against the measured residual resistivities of 21 crystals with 2 to 26% of vacancies or solutes. It gave 0.6 to 1.3 times the measured value, but 3.5 times for one nitride whose perfect crystal is unstable. It put in the right order all ten pairs that differ only in amount, and whose measured values differ by over 20%. None had interstitials or exchanged atoms, and none was of NiAl, TiN, Ru, Mo, Rh or Ir.", "doubts": ["Its moments began parallel, and its electrons' spins never flip. Unaligned moments or spin–orbit coupling could raise the value. r²SCAN tends to overestimate metals' moments.", "Some of these results are doubtful; see the notes after them."], "results": {"PBEsol": {"the residual resistivity, in µΩ·cm": 47.2, "the same from each cell alone, µΩ·cm": [56.6, 37.3, 47.7], "the same from η of 0.2 to 0.6 eV, µΩ·cm": 51.4, "the same for each spin alone, along the starting moments and against them, as a mean over the cells with spin, µΩ·cm": [75, 130], "states at the Fermi level, per eV and atom": 1.3, "the perfect crystal's states there": 0.9, "mean and largest size of an atom's moment, μB": [0.28, 0.7], "each cell's net moment and the sum of its atoms' moments' sizes, μB": [[45.0, 45.5], [53.9, 54.4], [55.1, 55.6]]}, "r²SCAN": {"the residual resistivity, in µΩ·cm": 46.0, "the same from each cell alone, µΩ·cm": [46.2, 41.7, 50.1], "the same from η of 0.2 to 0.6 eV, µΩ·cm": 50.5, "the same for each spin alone, along the starting moments and against them, as a mean over the cells with spin, µΩ·cm": [63, 170], "states at the Fermi level, per eV and atom": 0.91, "the perfect crystal's states there": 0.55, "mean and largest size of an atom's moment, μB": [0.42, 0.81], "each cell's net moment and the sum of its atoms' moments' sizes, μB": [[74.7, 75.6], [76.3, 77.3], [77.9, 79.0]]}, "LDA": {"the residual resistivity, in µΩ·cm": 49.5, "the same from each cell alone, µΩ·cm": [63.6, 37.2, 47.7], "the same from η of 0.2 to 0.6 eV, µΩ·cm": 53.5, "the same for each spin alone, along the starting moments and against them, as a mean over the cells with spin, µΩ·cm": [84, 120], "states at the Fermi level, per eV and atom": 1.4, "the perfect crystal's states there": 1.2, "mean and largest size of an atom's moment, μB": [0.23, 0.65], "each cell's net moment and the sum of its atoms' moments' sizes, μB": [[34.6, 34.8], [44.0, 44.5], [45.9, 46.4]]}}, "the methods' range, as % of their mean": 7, "the resistivity over the number of defects for each 100 of all the sites, µΩ·cm": {"PBEsol": 3.9, "r²SCAN": 3.8, "LDA": 4.1}, "the relaxed cells, in PBEsol": {"density, g/cm³": 8.21, "the perfect crystal's density, g/cm³": 7.77, "swelling over the perfect crystal with as many sites, % by volume (unsure by 0.5 points or more)": -11.5, "the largest principal strain of any cell against the perfect crystal, at equal volumes, % (unsure by up to 2 points)": 17.5, "rms move of the atoms from their sites, Å": 1.15, "shortest and typical distance from an atom of the first element to the nearest of the second, Å": {"Al–Al": [2.59, 3.33], "Al–Ni": [2.28, 2.41], "Ni–Ni": [2.24, 2.39]}}, "the first cell": {"vectors, Å": [[-0.026, -9.386, -7.378], [-0.05, -5.898, 10.526], [-14.074, -0.053, 0.03]], "atoms, Å": [["Al", -10.61, -12.65, -0.01], ["Al", -10.79, -12.68, 3.5], ["Al", -10.35, -9.11, -3.04], ["Al", -10.36, -9.19, -0.11], ["Al", -10.62, -8.89, 3.4], ["Al", -10.78, -6.54, -3.65], ["Al", -10.35, -5.7, 3.21], ["Al", -10.87, -2.74, -0.82], ["Al", -10.95, -2.71, 3.36], ["Al", -7.4, -13.17, -0.06], ["Al", -7.43, -12.79, 3.56], ["Al", -6.54, -9.44, -3.16], ["Al", -6.87, -9.33, 6.76], ["Al", -6.53, -5.82, -0.01], ["Al", -6.73, -5.52, 2.87], ["Al", -6.55, -3.26, -1.13], ["Al", -6.32, -9.11, -6.02], ["Al", -3.63, -8.98, 3.06], ["Al", -3.73, -9.18, 6.58], ["Al", -1.97, -3.35, 3.83], ["Al", -3.95, -9.35, -7.17], ["Al", -14.0, -12.59, -0.1], ["Al", -0.22, -12.67, 3.3], ["Al", -0.11, -9.22, -0.24], ["Al", -0.14, -8.97, 3.15], ["Al", -0.4, -9.04, 6.59], ["Al", -0.18, -2.97, -0.6], ["Ni", -10.65, -10.83, 1.67], ["Ni", -9.1, -12.83, 1.8], ["Ni", -8.73, -11.05, 0.01], ["Ni", -10.81, -10.81, 5.1], ["Ni", -8.99, -6.8, -5.26], ["Ni", -9.07, -10.91, 3.46], ["Ni", -10.43, -6.93, -1.16], ["Ni", -8.4, -9.4, -1.66], ["Ni", -8.55, -7.29, -2.82], ["Ni", -10.36, -7.31, 1.45], ["Ni", -8.73, -9.18, 1.63], ["Ni", -8.42, -7.57, -0.19], ["Ni", -11.7, -7.0, 5.42], ["Ni", -8.93, -9.24, 5.18], ["Ni", -8.6, -7.33, 3.29], ["Ni", -10.84, -9.02, 6.56], ["Ni", -8.92, -8.89, 8.05], ["Ni", -9.43, -7.14, 5.98], ["Ni", -10.71, -4.68, -2.16], ["Ni", -8.61, -5.38, -1.26], ["Ni", -8.84, -5.04, -3.66], ["Ni", -10.52, -4.05, 1.31], ["Ni", -8.61, -5.63, 1.29], ["Ni", -8.75, -3.43, -0.07], ["Ni", -10.49, -4.89, 5.45], ["Ni", -8.23, -5.46, 4.86], ["Ni", -8.71, -3.86, 3.01], ["Ni", -10.95, -14.55, 1.87], ["Ni", -9.24, -6.94, 9.35], ["Ni", -9.25, -5.3, 7.49], ["Ni", -10.9, -0.89, 0.63], ["Ni", -9.15, -1.85, 1.75], ["Ni", -7.41, -1.45, 0.27], ["Ni", -10.45, -11.01, -1.77], ["Ni", -8.79, -3.33, 5.57], ["Ni", -8.59, -11.07, -3.34], ["Ni", -10.78, -8.45, -5.25], ["Ni", -8.41, -9.08, -4.63], ["Ni", -9.11, -14.63, 3.64], ["Ni", -7.36, -11.12, 1.87], ["Ni", -5.55, -11.9, 0.79], ["Ni", -4.15, -10.92, -0.75], ["Ni", -7.29, -9.29, 3.48], ["Ni", -7.25, -11.01, 5.1], ["Ni", -5.42, -11.39, 3.49], ["Ni", -6.49, -7.67, -1.59], ["Ni", -4.54, -9.05, -1.93], ["Ni", -4.61, -7.11, -3.12], ["Ni", -6.83, -7.62, 1.53], ["Ni", -5.57, -9.6, 2.02], ["Ni", -6.59, -9.48, -0.03], ["Ni", -7.18, -7.62, 5.22], ["Ni", -5.37, -9.29, 4.86], ["Ni", -5.59, -7.48, 3.47], ["Ni", -7.48, -6.94, 7.55], ["Ni", -4.23, -2.71, -1.37], ["Ni", -5.24, -7.46, 6.99], ["Ni", -6.64, -5.49, -2.55], ["Ni", -4.41, -6.76, -0.77], ["Ni", -5.18, -11.21, 6.15], ["Ni", -6.87, -3.73, 1.29], ["Ni", -4.5, -6.49, 1.64], ["Ni", -4.66, -4.4, 0.33], ["Ni", -6.68, -3.59, 4.29], ["Ni", -5.94, -5.71, 5.41], ["Ni", -4.26, -5.38, 3.83], ["Ni", -7.5, -5.27, 9.3], ["Ni", -5.7, -6.77, 9.36], ["Ni", -5.62, -5.18, 7.73], ["Ni", -6.66, -1.78, 2.62], ["Ni", -4.89, -3.59, 2.61], ["Ni", -5.05, -2.02, 0.84], ["Ni", -6.72, -11.26, -1.47], ["Ni", -5.0, -3.61, 6.01], ["Ni", -4.82, -11.34, -3.06], ["Ni", -6.68, -7.27, -4.41], ["Ni", -4.44, -9.43, -4.43], ["Ni", -5.47, -13.63, 2.56], ["Ni", -3.55, -10.91, 1.56], ["Ni", -1.66, -12.5, 1.41], ["Ni", -1.88, -10.76, -0.2], ["Ni", -3.46, -10.85, 4.68], ["Ni", -1.99, -12.65, 5.02], ["Ni", -1.77, -10.78, 3.11], ["Ni", -2.52, -8.09, -3.56], ["Ni", -0.47, -8.93, -2.65], ["Ni", -0.36, -6.62, -3.6], ["Ni", -4.14, -8.7, 0.48], ["Ni", -1.91, -8.98, 1.39], ["Ni", -2.35, -8.54, -1.11], ["Ni", -3.78, -7.41, 4.94], ["Ni", -1.92, -8.94, 4.76], ["Ni", -2.25, -7.04, 2.92], ["Ni", -3.35, -6.55, 8.44], ["Ni", -2.09, -3.08, -2.24], ["Ni", -1.95, -7.25, 6.51], ["Ni", -4.32, -4.85, -2.15], ["Ni", -2.39, -6.27, -1.99], ["Ni", -2.07, -4.96, -3.88], ["Ni", -2.77, -4.77, 1.97], ["Ni", -2.36, -6.71, 0.49], ["Ni", -2.44, -4.39, -0.4], ["Ni", -3.74, -5.54, 6.35], ["Ni", -2.13, -5.6, 4.75], ["Ni", -0.55, -5.24, 2.97], ["Ni", -3.67, -13.43, 0.83], ["Ni", -1.88, -14.58, 2.58], ["Ni", -1.56, -5.11, 7.37], ["Ni", -3.13, -1.98, 2.31], ["Ni", -1.01, -3.12, 1.6], ["Ni", -2.42, -1.86, -0.01], ["Ni", -2.63, -10.42, -2.7], ["Ni", -2.53, -12.73, -1.27], ["Ni", -0.81, -10.57, -4.36], ["Ni", -4.49, -7.36, -5.57], ["Ni", -2.31, -9.2, -5.6], ["Ni", -3.31, -12.71, 3.08], ["Ni", -14.06, -10.82, 1.54], ["Ni", -12.36, -12.57, 1.66], ["Ni", -12.31, -10.83, -0.22], ["Ni", -0.3, -10.84, 4.98], ["Ni", -12.62, -12.53, 5.12], ["Ni", -12.47, -10.79, 3.33], ["Ni", -0.4, -7.03, -1.01], ["Ni", -12.27, -8.58, -1.32], ["Ni", -12.53, -8.19, -3.61], ["Ni", -0.23, -7.27, 1.51], ["Ni", -12.32, -9.03, 1.45], ["Ni", -12.37, -6.85, 0.33], ["Ni", -0.16, -7.02, 4.66], ["Ni", -12.65, -9.05, 4.98], ["Ni", -12.38, -7.23, 3.04], ["Ni", -0.97, -7.0, 8.73], ["Ni", -12.68, -8.89, 8.12], ["Ni", -13.57, -6.84, 7.0], ["Ni", -0.36, -4.8, -2.05], ["Ni", -12.54, -6.33, -2.02], ["Ni", -12.66, -10.76, 6.7], ["Ni", -0.41, -5.16, 0.5], ["Ni", -12.52, -5.05, 1.92], ["Ni", -12.37, -4.59, -0.44], ["Ni", -0.27, -4.47, 5.38], ["Ni", -12.51, -5.19, 4.25], ["Ni", -13.4, -3.13, 3.38], ["Ni", -13.84, -14.41, 1.53], ["Ni", -11.06, -7.03, 7.76], ["Ni", -12.21, -5.0, 7.08], ["Ni", -0.28, -0.82, 0.64], ["Ni", -12.55, -2.71, 1.1], ["Ni", -12.7, -6.97, 9.52], ["Ni", -0.48, -11.35, -2.08], ["Ni", -12.26, -3.2, 5.5], ["Ni", -12.55, -10.44, -2.78], ["Ni", -0.19, -8.35, -5.22], ["Ni", -12.56, -10.13, -5.05], ["Ni", -12.62, -14.42, 3.6]]}, "notes_on_the_results": {"doubts": ["In LDA the cells differ so much that the value is over 15% unsure.", "Any ferromagnetism of this crystal is weak, depends on the functional, and may not be the real crystal's.", "In the relaxation up to 79% of a cell's atoms on sites moved by over 0.6 Å, so the lattice has partly rebuilt itself, and the name says only how it began.", "A cell changed its shape by 18%, which a film's surroundings might not allow."]}, "run_times": ["relaxations with the learned potential PET-MAD, and not DFT, 4 runs (183 to 208 atoms): 27 to 411 s each on 4 vCPUs (AMD EPYC, Intel Xeon).", "PBEsol test for moments, in VASP, 4 runs (183 to 208 atoms): 1,973 to 3,152 s each on 32 vCPUs (AMD EPYC, Intel Xeon).", "PBEsol relaxation, in VASP, 4 runs (183 to 208 atoms): 1,809 to 10,148 s each on 32 vCPUs (AMD EPYC, Intel Xeon).", "r²SCAN single point with optical matrix elements, in VASP, 6 runs (183 to 208 atoms): 10,866 to 15,632 s each on 32 vCPUs (AMD EPYC, Intel Xeon).", "PBEsol single point with optical matrix elements, in VASP, 6 runs (183 to 208 atoms): 4,650 to 10,419 s each on 32 vCPUs (AMD EPYC, Intel Xeon).", "LDA single point with optical matrix elements, in VASP, 6 runs (183 to 208 atoms): 4,526 to 9,088 s each on 32 vCPUs (AMD EPYC, Intel Xeon)."]}